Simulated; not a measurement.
{"formula": "Cs2GaF5", "space_group": "P4/mmm", "property": "Bader charges", "method": {"name": "r²SCAN, with Bader's analysis of the density", "program": "our DFT code", "known_error": "In our tests on over 100 crystals, our DFT code's and VASP's mean charges of an element differed by 0.01 e in the median, and by about 0.3 e at most, in perchlorates, where our DFT code's match a calculation with all the electrons."}, "notes": ["A Bader charge is not an oxidation state: in a salt it's usually smaller, and in an alloy it also counts how the atoms share the space.", "Our own script averages the atoms' charges, and gives any maximum of the density on a bond between two like atoms of a non-metal or metalloid to those atoms.", "The remaining notes are on the crystal's structure and ground state.", "The gap of a halide in r²SCAN is typically 25 to 35% too narrow, by our tests."], "structure": {"cell": {"a": 6.572, "c": 3.991}, "sites": [["Cs", "2e", 0, 0.5, 0.5], ["Ga", "1a", 0, 0, 0], ["F", "1b", 0, 0, 0.5], ["F", "4j", 0.2012, 0.2012, 0]], "relaxed_in": "r²SCAN", "starting_structure": "a calculated one, made by putting other elements into a structure from the Materials Project or the Crystallography Open Database and relaxing it with the learned potential PET-OMat"}, "values": {"mean_charges_e": {"Cs": 0.93, "Ga": 2.18, "F": -0.81}, "mean_basin_volumes_Å3": {"Cs": 34.2, "Ga": 6.5, "F": 15.2}}, "ground_state": {"method": "r²SCAN", "program": "our DFT code", "energy_above_hull_meV_per_atom": 0, "magnetic_order": "none"}, "notes_on_the_results": {"notes": ["The basins leave out 12% of the cell, where the density is under 0.001 electrons per bohr³."]}, "run_times": {"this_property": ["Our DFT code, r²SCAN single point with Bader charges (8 atoms, 216 k-points): 12 s on 4 vCPUs (Intel Xeon)."]}}